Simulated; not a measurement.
{"formula": "YAl3", "space_group": "P6_3/mmc", "property": "plasma frequency and Fermi velocity", "method": {"name": "r²SCAN", "program": "The DFT code and BoltzTraP2 26.3.1", "known_error": "In our tests on 28 metals, its plasma frequencies missed the measured ones by 13% in the median and were mostly too high, most of all in the magnets Fe and FeSn, at 1.7 and 2.6 times the measured."}, "notes": ["BoltzTraP2 interpolated the bands from 297 irreducible k-points. The sums over the Fermi surface are at 300 K, without spin–orbit coupling. The plasma frequency is Drude's, unscreened. All electrons are taken to have one mean free path λ, which isn't calculated. Correlations that make electrons heavier are left out."], "values": {"plasma_frequency_eV": 4.41, "rms_fermi_velocity_1e5_m_per_s": 6.73, "resistivity_times_mean_free_path_1e-16_ohm_m2": 18.0, "lowest_plasma_frequency_eV": 3.54, "highest_plasma_frequency_eV": 5.78, "resistivity_times_mean_free_path_along_best_axis_1e-16_ohm_m2": 10.9, "resistivity_times_mean_free_path_along_worst_axis_1e-16_ohm_m2": 26.6}, "structure": {"cell": {"a": 6.287, "c": 4.589}, "sites": [["Y", "2c", "1/3", "2/3", 0.25], ["Al", "6h", 0.8553, 0.7106, 0.25]], "relaxed_in": "r²SCAN", "starting_structure": "a calculated one from the Materials Project"}, "ground_state": {"method": "r²SCAN", "program": "dft", "energy_above_hull_meV_per_atom": 0, "magnetic_order": "none"}, "notes_on_the_results": {"notes": ["The plasma frequency is 3.54 eV in the ab plane and 5.78 along c, with a root mean square of 4.41.", "The resistivity times λ is 26.6 × 10⁻¹⁶ Ω m² in the ab plane and 10.9 along c, with a harmonic mean of 18.0."]}, "run_times": {"this_property": ["r²SCAN single point with band energies, 2 runs (8 atoms, 441 k-points): 11 s (bands at 60 k-points) and 14 s (bands at 128 k-points) on 4 vCPUs (Intel Xeon).", "r²SCAN single point with band energies, 3 runs (8 atoms, 441 k-points): from 6 s to 7 s (both of those: bands at 320 k-points) on 16 vCPUs, summing to 20 s.", "BoltzTraP2, band interpolation and Boltzmann transport, 3 runs (8 atoms, 4 bands): from 6 s (60 irreducible k-points) to 6 s (297 irreducible k-points) on 4 vCPUs (AMD EPYC), summing to 18 s.", "Together these used 8.2 vCPU-minutes."]}}